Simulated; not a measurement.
{"series": "Knocking atoms off Si(111), with one Cl on each top Si atom, then modified (Cl replaced by F: 6 in the cell, or 5.2 per nm²), along the normal", "what_changes": "the kicked atoms", "about": "These values are gathered from the members' own records, and the series may have further members that aren't given here. A pair of members is compared in the methods that have both. The methods disagree on it if two put it in opposite orders, each by more than any stated margin, and it's otherwise too close to tell if one is within that margin. Signs are counted likewise. A percentage is null where the mean size is within the margin. Agreement between methods doesn't show that they're right.", "quantities": [{"quantity": "the least kick that takes it off, in eV", "methods_and_checks": ["Molecular dynamics in r²SCAN in VASP, on few k-points, with each threshold found to within 3%. Where surfaces are compared, each has one site, chosen for its few bonds to the host, and beside a foreign atom if any is. It needn't be the easiest site. A group's atoms all get the same velocity, and the threshold for a recoil of just one of them could be quite different. A sample was searched again in other functionals. Three thresholds in r²SCAN were checked against electron-beam damage. A threshold's largest part is the energy to free an atom, which was checked by 24 elements' cohesive energies, without zero-point or spin–orbit terms. In r²SCAN those are a mean of 0.36 eV (6%) off, and the differences between elements 0.51 eV (25%), of which 94% have the right sign. The three thresholds meet the marks that were set beforehand, but those differences miss theirs, of 20%, so a comparison between elemental solids is rough."], "members": [{"member": "F from atom 39, with 1 bond to Si", "r²SCAN": 6.64}, {"member": "SiF from atom 37, with 3 bonds to Si", "r²SCAN": 7.34}]}, {"quantity": "the frozen removal energy, in eV", "methods_and_checks": ["In VASP, on few k-points. The energy to take the kicked atoms far away with every atom frozen, theirs and the slab's, as single points on the r²SCAN structure. The slab and the free atoms are each neutral, and each the lowest that a few starting spins led to. The other methods start from r²SCAN's electronic states, and only rVV10 has long-range dispersion. Nothing relaxes, so it's more than a desorption energy. It can't be measured."], "members": [{"member": "F from atom 39, with 1 bond to Si", "r²SCAN": 5.73, "r²SCAN+rVV10": 5.78, "PBEsol": 6.1, "RPBE": 5.5, "HSE06": 5.6}, {"member": "SiF from atom 37, with 3 bonds to Si", "r²SCAN": 6.13, "r²SCAN+rVV10": 6.33, "PBEsol": 5.93, "RPBE": 5.22, "HSE06": 6.24}], "agreement": {"margin": 0.1, "all methods": {"on_each_member's_sign": {"agree": 2, "disagree": 0}, "on_each_pair's_order": {"agree": 0, "disagree": 1}}, "r²SCAN+rVV10 against r²SCAN": {"on_each_member's_sign": {"agree": 2, "disagree": 0}, "on_each_pair's_order": {"agree": 1, "disagree": 0}, "mean_difference": 0.125, "mean_absolute_difference_as_percent_of_the_mean_size": 2.1, "mean_absolute_difference_in_changes_between_members_as_percent_of_their_mean_size": 37.5}, "PBEsol against r²SCAN": {"on_each_member's_sign": {"agree": 2, "disagree": 0}, "on_each_pair's_order": {"agree": 0, "disagree": 1}, "mean_difference": 0.085, "mean_absolute_difference_as_percent_of_the_mean_size": 4.8, "mean_absolute_difference_in_changes_between_members_as_percent_of_their_mean_size": 142.5}, "RPBE against r²SCAN": {"on_each_member's_sign": {"agree": 2, "disagree": 0}, "on_each_pair's_order": {"agree": 0, "disagree": 1}, "mean_difference": -0.57, "mean_absolute_difference_as_percent_of_the_mean_size": 9.6, "mean_absolute_difference_in_changes_between_members_as_percent_of_their_mean_size": 170.0}, "HSE06 against r²SCAN": {"on_each_member's_sign": {"agree": 2, "disagree": 0}, "on_each_pair's_order": {"agree": 1, "disagree": 0}, "mean_difference": -0.01, "mean_absolute_difference_as_percent_of_the_mean_size": 2.0, "mean_absolute_difference_in_changes_between_members_as_percent_of_their_mean_size": 60.0}}}]}